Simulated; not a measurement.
{"formula": "TiCoRhIr", "space_group": "Pmmm", "property": "magnetic ground state among collinear orders", "method": {"name": "r²SCAN", "program": "dft", "known_error": "On metals of V to Ni other than oxides and halides in our tests, it told rightly whether a magnet has a net moment or is an antiferromagnet in 82 of 96, made strong magnets' net moments 14% too large on average, and gave moments to 13 of 22 that have no magnetic order. Its competing phases and elements may have used any of our builds. Put on one zero, their energies agreed within 0.13 meV per atom in nine of ten, but about one magnetic run in fifty ended in another state."}, "notes": ["The moments are spins alone, and a site's is that within a sphere whose radius is about 0.4 of its atom's shortest bond.", "The values with spin–orbit coupling rest on a further run, with no atom moved and the spins started along c. All the others leave it out.", "r²SCAN puts the magnetic metals Cr, Fe and Co too low in energy beside many of their compounds, so one that has been made can seem unstable, most of all where that element is among its competing phases.", "Plain r²SCAN's moments in the antiferromagnetic metals that we tested were about right where the measured ones are large, but 1 to 2 μB too high where those are about 2 μB or less. Plain r²SCAN also gives moments, small or large, to many metals that have no magnetic order."], "caution": "Some of these results are doubtful; see the notes after them.", "structure": {"cell": {"a": 3.597, "b": 3.808, "c": 3.927}, "sites": [["Ti", "1a", 0, 0, 0], ["Co", "1g", 0, 0.5, 0.5], ["Rh", "1f", 0.5, 0.5, 0], ["Ir", "1d", 0.5, 0, 0.5]], "relaxed_in": "r²SCAN", "starting_structure": "a calculated one from the Alexandria database"}, "values": {"magnetic_order": "antiferromagnetic", "kind_of_order_is_decided_in_this_method": true, "net_moment_μB_per_formula_unit": 0.0, "site_moments_μB": {"Co": [1.65, -1.65], "Ir": [0.17, -0.17]}, "with_spin_orbit": {"sizes_of_spin_moments_μB": {"Co": 1.66, "Ir": 0.17}}, "without_it_on_the_same_k_points": {"sizes_of_spin_moments_μB": {"Co": 1.67, "Ir": 0.19}}, "list_of_orders": [{"order": "spins opposed in none of the Co–Co pairs at 3.54 Å and all at 3.92 Å", "energy_meV_per_magnetic_atom": -43}, {"order": "spins opposed in none of the Co–Co pairs at 3.54 Å and 3/4 at 3.92 Å", "energy_meV_per_magnetic_atom": -38}, {"order": "the ground state's order (spins opposed in none of the Co–Co pairs at 3.54 Å and half at 3.92 Å)", "energy_meV_per_magnetic_atom": -28}, {"order": "parallel spins (2.1 μB on Co)", "energy_meV_per_magnetic_atom": 0}, {"order": "spins opposed in all of the Co–Co pairs at 3.54 Å and none at 3.92 Å (2.0 μB on Co)", "energy_meV_per_magnetic_atom": 16.3}]}, "ground_state": {"method": "r²SCAN", "program": "dft", "energy_above_hull_meV_per_atom": 48}, "notes_on_the_results": {"notes": ["By their coarse meshes of k-points, the list's energies can be several meV off.", "Spins are parallel out to 3.81 Å, and opposed in all of the Co–Co pairs at 3.93 Å and in none at 5.24 Å. The spins form alternating (001) layers, 3.9 Å apart.", "This is the lowest state found from 13 collinear starts. The list's distances and energies, per Co, are from rougher runs with fewer k-points, on the structure relaxed from parallel spins. With the two compared states relaxed and with the full k-points, this state lies 59 meV per Co below parallel spins. The order that is lowest in the list ends 3.4 meV per Co above this one. The list leaves out further states, from −12.7 up.", "This order ends lower than in the list, after a relaxation that strains the crystal by up to 2.9%."]}}